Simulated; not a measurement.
{"material": "amorphous SiO₂/largely crystalline HfO₂ with an oxide layer of 75% Dy and 25% Ge", "family": "dipole layers between amorphous silica and largely crystalline hafnia", "design": {"dopant": "Ge", "codopant": "Dy", "share": 75}, "added_cations_1e14_per_cm2": {"Dy": 5.44, "Ge": 1.81}, "method": "Learned potentials made this structure. NEP89 quenched the two films, and PET-MAD relaxed them, and then, with every mass set to 25 u, melted the middle of the stack at 5000 K, held it at 3200 K for 4.5 ps, cooled it to 1400 K in 9 ps and then to 100 K, and relaxed it. r²SCAN in our DFT code at 500 eV (PAW, Γ point, dipole correction) then relaxed it for up to 12 steps, towards 0.12 eV/Å. Atoms tagged 0 stayed where the potentials put them, and those tagged 2 moved as one body. The undoped stacks' and crystalline oxides' values were calculated beforehand in our DFT code, with the same PAW files. A threshold shift is the vacuum step of a blank, which is the same stack with a layer of HfO₂, less this stack's. The learned potential is poor for open 4f shells, so it melted Y in place of Dy, and only the DFT relaxation tells the two apart. There Dy is trivalent, with its 4f electrons held in the core, so their levels are left out of the gap.", "check_against_measurements": "This method missed its check: for six elements, differences between mean shifts were 0.32 V off, where 0.25 was allowed and predicting no change gives 0.44. That supports a large change's direction, and not its size. The other quantities are unchecked. Measured with Dy alone, in other stacks: about −0.25 V from a 1 nm cap, of which an unknown share reached the interface (Van Elshocht et al., Journal of Vacuum Science and Technology B 27, 209, 2009). No measured shift was compared for Ge.", "limits": "There is no silicon channel, gate metal or fixed charge, and the layer was put at the interface by hand. The potentials have no explicit long-range electrostatics. PET-MAD's energies favour large dipoles more than r²SCAN's do, so it probably exaggerates differences between layers. The slab's free faces can set its gap. The melt's height is fixed by an assumed volume for each oxide, which the added thickness mostly repeats.", "note": "This is one small glass. Its step scatters from glass to glass by 0.6 to 1.2 V, depending on the layer, so only the mean of many is a prediction. A state's shares are as our DFT code divides it among the atoms, and another division would give other shares.", "caution": "Some of these results are doubtful; see the notes after them.", "zero_of_the_shifts": "The blank only adds HfO₂ to HfO₂, which should shift nothing, yet its vacuum step lies 0.26 ± 0.05 V from that of the stack with no layer, for an unknown cause. So the zero of these shifts is unsure by about that much, and those from the blank were mostly more negative than the measured ones.", "threshold_shift_of_all_cells_V": {"mean": -0.312, "standard_error": 0.073, "cells": 125, "mean_from_the_stack_with_no_layer": -0.043}, "r2SCAN": {"vacuum_step_hafnia_less_silica_eV": -0.148, "slab_gap_eV": 3.628, "highest_filled_state_shares": {"O": 0.95, "Si": 0.0, "Hf": 0.05, "Dy": 0.0, "Ge": 0.0}, "lowest_empty_state_shares": {"O": 0.59, "Si": 0.03, "Hf": 0.05, "Dy": 0.25, "Ge": 0.09}, "threshold_shift_V": -1.682, "largest_force_left_eV_per_angstrom": 0.095, "dopants": {"Dy": {"effective_coordination_number": 5.42, "oxygen_bond_angstrom": 2.257, "share_of_its_oxygens_on_Si": 0.25, "share_of_its_oxygens_on_Hf": 0.67}, "Ge": {"effective_coordination_number": 3.93, "oxygen_bond_angstrom": 1.759, "share_of_its_oxygens_on_Si": 0.25, "share_of_its_oxygens_on_Hf": 0.38}}, "Si_O_Si_bridges": 44, "oxygens_on_one_Si": 8, "O_O_bonds": 0}, "structure_from_the_learned_potentials": {"cell_angstrom": [10.5, 10.5, 29.0], "elements": "O O Si O O Si O O O O Si Si O Si O O Si Si Si O Si O O O Si Si O O O O Si Si O O O O Si O O O O O Si O Si Si O Si O O O O Si O O O O O O O O Si O Si Si Si O O Si O O O O O Hf O O O O O O Hf Hf Hf Hf O Hf Hf O O O O O O O Hf O Hf O O O O O O Hf O Hf Hf O O Hf O Hf O O O O O Hf Hf Hf O O Hf O O O Hf O O O Hf Hf O O Hf O O O O Hf Hf O O O O Dy O O O O O O O Dy O O Ge O Ge O Dy Dy Dy Dy", "tags": "100111001101111001110010100101000110100000010100001100010110011111110101211221212111122111112222212112211222112221221111111122221112212212112222111111111111111111111", "positions_angstrom": [[0.23, 6.063, 10.471], [4.109, 6.675, 7.306], [1.584, 4.051, 7.829], [8.307, 0.826, 14.145], [6.689, 5.523, 11.359], [1.324, 4.891, 10.749], [2.352, 7.379, 5.553], [8.678, 5.124, 7.446], [3.657, 1.784, 10.308], [8.908, 3.513, 9.604], [1.629, 8.667, 6.273], [7.974, 5.935, 12.193], [0.462, 7.75, 12.522], [1.608, 8.828, 9.46], [3.981, 9.719, 20.039], [1.655, 8.47, 7.9], [7.398, 9.168, 8.362], [10.218, 7.49, 11.053], [8.396, 0.618, 12.581], [4.202, 0.659, 14.462], [3.836, 0.393, 6.131], [2.869, 3.189, 7.361], [6.425, 5.994, 16.467], [0.127, 3.354, 7.665], [3.28, 6.988, 11.502], [7.943, 5.652, 6.082], [7.91, 9.407, 5.262], [8.654, 7.2, 11.388], [6.96, 10.434, 7.442], [0.067, 8.676, 10.006], [5.672, 6.67, 7.726], [6.789, 10.482, 5.821], [5.194, 10.15, 5.581], [2.273, 10.295, 9.575], [9.519, 9.974, 12.311], [5.534, 3.272, 6.487], [6.414, 0.19, 10.556], [0.074, 8.82, 5.785], [6.182, 8.06, 8.421], [6.534, 6.389, 6.394], [7.602, 4.289, 5.21], [2.514, 9.981, 5.879], [3.943, 3.288, 6.132], [4.969, 10.104, 10.049], [9.007, 8.393, 5.988], [4.791, 2.187, 14.312], [3.984, 0.674, 7.736], [2.973, 6.073, 6.3], [8.116, 2.613, 7.113], [3.692, 1.853, 5.377], [0.524, 3.579, 11.33], [1.942, 4.397, 9.369], [9.042, 3.619, 7.961], [3.614, 4.779, 5.478], [7.008, 1.477, 5.177], [2.422, 7.87, 10.449], [8.846, 6.849, 5.435], [2.409, 5.574, 11.762], [8.925, 4.588, 12.155], [8.65, 8.45, 7.586], [5.913, 5.393, 8.694], [3.726, 0.469, 9.351], [9.72, 8.227, 14.719], [9.402, 3.361, 11.16], [4.904, 2.511, 11.062], [5.512, 5.39, 10.278], [6.912, 0.048, 12.104], [4.772, 4.02, 10.59], [7.038, 2.917, 5.947], [7.597, 9.869, 9.792], [1.665, 5.462, 7.051], [8.688, 9.719, 16.678], [0.398, 5.963, 23.817], [1.417, 2.428, 19.272], [2.672, 4.188, 19.674], [8.038, 7.704, 21.808], [5.318, 0.708, 22.003], [3.768, 0.831, 17.963], [8.082, 2.452, 23.762], [0.838, 7.737, 17.582], [0.393, 2.463, 23.822], [5.134, 9.675, 18.477], [5.284, 5.836, 18.196], [10.102, 5.984, 18.163], [7.868, 4.119, 19.736], [0.391, 9.465, 23.823], [6.79, 4.203, 23.39], [7.576, 7.792, 19.768], [8.791, 7.645, 18.152], [6.575, 2.42, 19.992], [9.118, 2.532, 20.236], [6.152, 2.396, 15.213], [8.038, 4.201, 21.804], [8.082, 9.449, 23.768], [5.317, 4.208, 22.0], [1.54, 7.714, 23.394], [0.068, 0.711, 22.006], [10.388, 2.315, 17.788], [2.788, 7.72, 21.807], [1.158, 9.763, 19.605], [3.568, 6.47, 17.167], [8.038, 0.7, 21.81], [5.317, 7.712, 22.002], [9.273, 0.795, 18.525], [2.443, 0.654, 19.681], [0.066, 7.713, 22.007], [4.202, 2.459, 22.289], [6.789, 7.704, 23.393], [1.116, 2.868, 16.277], [3.894, 3.926, 17.964], [1.538, 0.713, 23.397], [8.087, 5.948, 23.763], [9.453, 2.458, 22.291], [3.908, 2.478, 20.14], [5.641, 2.457, 23.817], [2.834, 9.465, 23.767], [4.024, 5.651, 19.983], [8.692, 2.242, 16.459], [5.164, 2.394, 18.533], [10.185, 9.485, 18.271], [7.55, 0.648, 15.952], [0.831, 0.441, 17.274], [4.963, 2.445, 12.687], [7.827, 0.793, 19.805], [2.789, 4.211, 21.804], [2.839, 5.963, 23.758], [2.836, 2.466, 23.766], [9.455, 5.957, 22.291], [1.368, 5.033, 18.341], [9.154, 4.149, 18.115], [5.866, 7.835, 18.291], [9.451, 9.46, 22.294], [6.787, 0.703, 23.394], [6.587, 9.619, 19.88], [5.645, 5.957, 23.814], [4.206, 5.96, 22.285], [6.75, 5.904, 19.71], [0.067, 4.208, 22.006], [9.317, 5.897, 20.077], [9.068, 9.351, 20.117], [1.543, 4.211, 23.392], [4.201, 9.461, 22.292], [5.64, 9.456, 23.82], [2.788, 0.717, 21.81], [6.303, 9.352, 15.512], [6.405, 0.786, 17.917], [2.226, 0.907, 15.727], [4.541, 6.617, 10.558], [9.358, 5.803, 16.172], [6.448, 3.949, 18.04], [3.578, 3.054, 14.965], [1.701, 6.362, 15.341], [6.241, 1.811, 10.404], [3.73, 7.732, 12.836], [7.812, 7.756, 16.01], [1.279, 10.243, 14.131], [7.954, 6.237, 13.776], [2.285, 7.519, 16.593], [3.101, 8.998, 16.124], [0.026, 9.25, 13.544], [8.865, 1.958, 11.758], [2.574, 4.463, 16.268], [4.485, 9.055, 14.38], [10.285, 6.223, 14.247], [7.643, 4.177, 16.172]]}, "structure_after_r2SCAN": {"cell_angstrom": [10.5, 10.5, 29.0], "elements": "O O Si O O Si O O O O Si Si O Si O O Si Si Si O Si O O O Si Si O O O O Si Si O O O O Si O O O O O Si O Si Si O Si O O O O Si O O O O O O O O Si O Si Si Si O O Si O O O O O Hf O O O O O O Hf Hf Hf Hf O Hf Hf O O O O O O O Hf O Hf O O O O O O Hf O Hf Hf O O Hf O Hf O O O O O Hf Hf Hf O O Hf O O O Hf O O O Hf Hf O O Hf O O O O Hf Hf O O O O Dy O O O O O O O Dy O O Ge O Ge O Dy Dy Dy Dy", "tags": "100111001101111001110010100101000110100000010100001100010110011111110101211221212111122111112222212112211222112221221111111122221112212212112222111111111111111111111", "positions_angstrom": [[0.123, 6.05, 10.312], [4.109, 6.675, 7.306], [1.584, 4.051, 7.829], [8.135, 0.883, 14.115], [6.463, 5.535, 11.341], [1.203, 4.895, 10.706], [2.352, 7.379, 5.553], [8.678, 5.124, 7.446], [3.547, 1.766, 10.233], [8.846, 3.529, 9.588], [1.629, 8.667, 6.273], [7.78, 6.046, 12.034], [0.229, 7.676, 12.387], [1.513, 8.85, 9.444], [3.421, 9.569, 19.62], [1.655, 8.47, 7.9], [7.398, 9.168, 8.362], [10.069, 7.466, 10.891], [8.339, 0.661, 12.576], [3.851, 0.595, 14.351], [3.836, 0.393, 6.131], [2.869, 3.189, 7.361], [6.068, 5.845, 16.213], [0.127, 3.354, 7.665], [3.15, 6.945, 11.429], [7.943, 5.652, 6.082], [7.91, 9.407, 5.262], [8.477, 7.205, 11.1], [6.96, 10.434, 7.442], [-0.051, 8.697, 9.904], [5.672, 6.67, 7.726], [6.789, 10.482, 5.821], [5.194, 10.15, 5.581], [2.201, 10.299, 9.548], [9.568, 10.118, 12.349], [5.534, 3.272, 6.487], [6.359, 0.192, 10.539], [0.074, 8.82, 5.785], [6.182, 8.06, 8.421], [6.534, 6.389, 6.394], [7.602, 4.289, 5.21], [2.514, 9.981, 5.879], [3.943, 3.288, 6.132], [4.911, 10.09, 10.045], [9.007, 8.393, 5.988], [4.412, 2.115, 14.203], [3.984, 0.674, 7.736], [2.973, 6.073, 6.3], [8.116, 2.613, 7.113], [3.692, 1.853, 5.377], [0.393, 3.633, 11.358], [1.892, 4.356, 9.379], [9.042, 3.619, 7.961], [3.614, 4.779, 5.478], [7.008, 1.477, 5.177], [2.265, 7.901, 10.477], [8.846, 6.849, 5.435], [2.262, 5.57, 11.728], [8.773, 4.704, 12.09], [8.65, 8.45, 7.586], [5.913, 5.393, 8.694], [3.67, 0.437, 9.33], [9.519, 8.149, 14.614], [9.281, 3.422, 11.158], [4.769, 2.49, 11.004], [5.35, 5.366, 10.212], [6.898, 0.041, 12.057], [4.638, 3.988, 10.506], [7.038, 2.917, 5.947], [7.565, 9.898, 9.775], [1.665, 5.462, 7.051], [8.285, 9.57, 16.441], [-0.145, 5.778, 23.492], [0.911, 2.299, 19.14], [2.208, 3.999, 19.389], [7.495, 7.52, 21.484], [4.775, 0.524, 21.679], [3.287, 0.753, 17.575], [7.539, 2.268, 23.438], [0.444, 7.58, 17.41], [-0.15, 2.278, 23.498], [4.564, 9.472, 18.068], [4.855, 5.647, 17.926], [9.645, 5.837, 17.924], [7.358, 3.954, 19.439], [-0.152, 9.281, 23.499], [6.247, 4.019, 23.065], [7.034, 7.639, 19.45], [8.326, 7.466, 17.859], [6.095, 2.233, 19.693], [8.652, 2.392, 19.851], [5.76, 2.324, 15.097], [7.495, 4.017, 21.48], [7.539, 9.265, 23.444], [4.774, 4.024, 21.675], [0.997, 7.53, 23.07], [-0.476, 0.526, 21.682], [9.856, 2.197, 17.736], [2.245, 7.535, 21.483], [0.608, 9.509, 19.547], [3.131, 6.211, 16.961], [7.495, 0.516, 21.486], [4.774, 7.527, 21.677], [8.856, 0.565, 18.338], [1.854, 0.438, 19.299], [-0.478, 7.529, 21.683], [3.659, 2.275, 21.964], [6.246, 7.52, 23.068], [0.633, 2.698, 16.169], [3.411, 3.737, 17.661], [0.995, 0.529, 23.073], [7.544, 5.764, 23.438], [8.91, 2.274, 21.967], [3.423, 2.283, 19.817], [5.098, 2.272, 23.492], [2.29, 9.28, 23.443], [3.548, 5.469, 19.691], [8.184, 2.058, 16.442], [4.681, 2.223, 18.235], [9.755, 9.277, 18.114], [7.128, 0.48, 15.782], [0.578, 0.285, 17.333], [4.712, 2.415, 12.611], [7.276, 0.57, 19.482], [2.246, 4.027, 21.479], [2.296, 5.779, 23.434], [2.293, 2.282, 23.441], [8.912, 5.773, 21.966], [0.901, 4.872, 18.074], [8.67, 4.047, 17.829], [5.378, 7.642, 17.993], [8.908, 9.276, 21.97], [6.244, 0.519, 23.07], [6.03, 9.436, 19.54], [5.102, 5.773, 23.489], [3.662, 5.776, 21.961], [6.262, 5.734, 19.451], [-0.476, 4.024, 21.681], [8.832, 5.71, 19.791], [8.507, 9.146, 19.822], [1.0, 4.027, 23.068], [3.658, 9.276, 21.968], [5.097, 9.272, 23.496], [2.245, 0.533, 21.486], [5.89, 9.227, 15.284], [5.908, 0.591, 17.63], [1.897, 0.897, 15.718], [4.323, 6.568, 10.378], [9.008, 5.631, 15.895], [5.974, 3.788, 17.768], [3.146, 2.945, 14.793], [1.386, 6.375, 15.116], [6.138, 1.809, 10.392], [3.669, 7.609, 12.76], [7.429, 7.611, 15.696], [1.357, 9.812, 14.166], [7.708, 6.454, 13.57], [1.931, 7.38, 16.507], [2.946, 8.826, 16.356], [-0.068, 9.123, 13.502], [8.748, 2.04, 11.776], [2.069, 4.342, 16.046], [3.961, 8.987, 14.352], [9.987, 6.126, 14.073], [7.24, 4.005, 15.954]]}, "notes_on_the_results": {"known_limit": "Where our DFT code holds a lanthanide's 4f shell in the core, it uses pslibrary's PAW files with an added f projector. That projector was set by agreement with VASP, so a repeat in VASP isn't wholly independent. "}, "run_times": ["melt and quench of 2 cells with the learned potential PET-MAD, 64 runs (165 atoms): 2,456 to 5,057 s each on 4 vCPUs (AMD EPYC, Intel Xeon).", "r²SCAN relaxation in our DFT code, 128 runs (165 atoms): 150 to 1,393 s each on 16 vCPUs (AMD EPYC, Intel Xeon).", "HSE06 single point in our DFT code, 3 runs (165 atoms): 461 to 1,679 s each on 16 vCPUs (AMD EPYC, Intel Xeon)."]}